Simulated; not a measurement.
{"formula": "Sc3PdZn8", "space_group": "R3m", "property": "orbital make-up of the electronic states", "method": {"name": "r²SCAN, with Löwdin's projections of the states", "program": "our DFT code", "known_error": "In our tests on 61 crystals, our DFT code and VASP agreed within 0.05 eV on a centre and 1 point on a share nine times in ten, but another choice of orbitals often changes a share by 10 to 60% of itself, and typically moves a centre by 0.1 eV, or by 0.3 for an early metal's d and 0.7 for a metal's p."}, "notes": ["Our DFT code projects the states on free atoms' orbitals, made orthogonal by Löwdin's method, and our own script averages over energy, so counts and shares are approximate.", "A shell's centre is the mean energy of the middle 80% of its filled states, over all its element's atoms, and its marks are the means around their 10% and 90% points. Its count includes its share of the bonds, so a formally empty shell has one too.", "In our tests against measurement (in arXiv:1505.05245 and arXiv:2007.11150), r²SCAN put the d states of Zn and Cd 1.6 to 3.2 eV too high.", "Energies are from the Fermi level, and states are counted down to −12 eV, or −17 for Sc 3d and Zn 3d. A shell may have gaps between its marks, so its centre is a mean and needn't be a level. Weight in a distant band can pull a mark far out, and the centre too.", "Densities of states are of both spins, and are converged to about 5%, except beside narrow peaks and in dips. Those at the Fermi level are averaged over about 0.1 eV, so beside a steep edge they take in its tail.", "The rest of the states lies in shells that aren't named, such as most elements' outer s, or in no orbital, as between the atoms. Most metals' empty p shells aren't projected on, so their neighbours' counts and shares take in part of that weight.", "The d shell of Sc is wide enough to take in part of the neighbours' states, so its weight in the filled states and at the Fermi level can be too high."], "structure": {"cell": {"a": 5.093, "c": 25.237}, "sites": [["Sc", "3a", 0, 0, 0], ["Sc", "3a", 0, 0, 0.1255], ["Sc", "3a", 0, 0, 0.5097], ["Pd", "3a", 0, 0, 0.6244], ["Zn", "3a", 0, 0, 0.3145], ["Zn", "3a", 0, 0, 0.8161], ["Zn", "9b", 0.1665, 0.8335, 0.8996], ["Zn", "9b", 0.1671, 0.8329, 0.3976]], "relaxed_in": "r²SCAN", "starting_structure": "a calculated one from the Alexandria database"}, "values": {"filled_shells": {"Sc 3d": {"electrons_per_atom": 2.2, "centre_eV": -1.69, "lower_mark_eV": -5.7, "upper_mark_eV": -0.2}, "Pd 4d": {"electrons_per_atom": 9.4, "centre_eV": -3.18, "lower_mark_eV": -4.3, "upper_mark_eV": -2.2}, "Zn 3d": {"electrons_per_atom": 10.0, "centre_eV": -7.67, "lower_mark_eV": -8.3, "upper_mark_eV": -7.1}}, "states_at_the_fermi_level_per_eV_per_atom": 0.5, "mean_states_per_eV_per_atom_in_ranges_from_the_fermi_level": {"−1.5 to 0 eV": 0.45, "−0.3 to 0 eV": 0.45, "0 to 0.3 eV": 0.5, "0 to 1.5 eV": 0.54}, "shares_at_the_fermi_level_percent": {"Sc 3d": 59, "Pd 4d": 3, "Zn 3d": 2, "the rest": 36}, "states_at_the_fermi_level_per_eV_per_atom_of_its_element": {"Sc 3d": 1.18, "Pd 4d": 0.16, "Zn 3d": 0.013}}, "ground_state": {"method": "r²SCAN", "program": "our DFT code", "energy_above_hull_meV_per_atom": 16, "magnetic_order": "none"}, "notes_on_the_results": {"notes": ["Within 1.5 eV of the Fermi level the density of states, per eV and atom and averaged over about 0.1 eV, is highest (0.80) at +0.70 eV. It stays above half of that from −0.33 to +1.13 eV. Within 1.5 eV of the Fermi level it is lowest (0.36) at +1.30 eV."]}, "run_times": {"this_property": ["Our DFT code, r²SCAN single point with density of states (12 atoms, 8×8×8 k-mesh, 15×15×15 k-mesh for the density of states): 57 s on 16 vCPUs (AMD EPYC)."]}}